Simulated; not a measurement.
{"material": "amorphous SiO₂/largely crystalline HfO₂ with an oxide layer of 75% Be and 25% In", "family": "dipole layers between amorphous silica and largely crystalline hafnia", "design": {"dopant": "In", "codopant": "Be", "share": 75}, "added_cations_1e14_per_cm2": {"Be": 5.44, "In": 1.81}, "method": "Learned potentials made this structure. NEP89 quenched the two films, and PET-MAD relaxed them, and then, with every mass set to 25 u, melted the middle of the stack at 5000 K, held it at 3200 K for 4.5 ps, cooled it to 1400 K in 9 ps and then to 100 K, and relaxed it. r²SCAN at 500 eV (PAW, Γ point, dipole correction) then relaxed it for up to 12 steps, towards 0.12 eV/Å. Atoms tagged 0 stayed where the potentials put them, and those tagged 2 moved as one body. The undoped stacks' and crystalline oxides' values were calculated beforehand in the DFT code, with the same PAW files. A threshold shift is the vacuum step of a blank, which is the same stack with a layer of HfO₂, less this stack's.", "check_against_measurements": "This method missed its check: for six elements, differences between mean shifts were 0.32 V off, where 0.25 was allowed and predicting no change gives 0.44. That supports a large change's direction, and not its size. The other quantities are unchecked. No measured shift was compared for Be. No measured shift was compared for In.", "limits": "There is no silicon channel, gate metal or fixed charge, and the layer was put at the interface by hand. The potentials have no explicit long-range electrostatics. PET-MAD's energies favour large dipoles more than r²SCAN's do, so it probably exaggerates differences between layers. The slab's free faces can set its gap. The melt's height is fixed by an assumed volume for each oxide, which the added thickness mostly repeats.", "note": "This is one small glass. Its step scatters from glass to glass by 0.6 to 1.2 V, depending on the layer, so only the mean of many is a prediction. A state's shares are as the DFT code divides it among the atoms, and another division would give other shares.", "zero_of_the_shifts": "The blank only adds HfO₂ to HfO₂, which should shift nothing, yet its vacuum step lies 0.26 ± 0.05 V from that of the stack with no layer, for an unknown cause. So the zero of these shifts is unsure by about that much, and those from the blank were mostly more negative than the measured ones.", "threshold_shift_of_all_cells_V": {"mean": 0.143, "standard_error": 0.076, "cells": 128, "mean_from_the_stack_with_no_layer": 0.407}, "r2SCAN": {"vacuum_step_hafnia_less_silica_eV": -2.907, "slab_gap_eV": 3.327, "highest_filled_state_shares": {"Si": 0.03, "O": 0.95, "Hf": 0.0, "Be": 0.0, "In": 0.01}, "lowest_empty_state_shares": {"Si": 0.0, "O": 0.42, "Hf": 0.51, "Be": 0.01, "In": 0.07}, "threshold_shift_V": 0.885, "largest_force_left_eV_per_angstrom": 0.046, "dopants": {"Be": {"effective_coordination_number": 3.11, "oxygen_bond_angstrom": 1.573, "share_of_its_oxygens_on_Si": 0.57, "share_of_its_oxygens_on_Hf": 0.64}, "In": {"effective_coordination_number": 4.57, "oxygen_bond_angstrom": 2.094, "share_of_its_oxygens_on_Si": 0.3, "share_of_its_oxygens_on_Hf": 0.8}}, "Si_O_Si_bridges": 39, "oxygens_on_one_Si": 18, "O_O_bonds": 0}, "structure_from_the_learned_potentials": {"cell_angstrom": [10.5, 10.5, 28.0], "elements": "Si O Si O Si O Si Si O O O Si O Si O O O Si O O O O Si O Si O O O O Si O O O O O O Si Si Si Si Si O O O O O Si O O O O O O O O O Si O O O Si Si O O O Si O Si O O Si Si O O Hf Hf O O Hf O Hf O O O O Hf Hf O Hf O Hf O O Hf O O O O O Hf O Hf O O O O Hf O O O O Hf O O Hf O O Hf Hf O O Hf O Hf Hf O Hf O O O Hf O O O Hf O O O O O O Hf Hf O O Be O O O Be In O O O O Be Be O Be Be In", "tags": "01010000111111011111110110011001001011101000011110000010000101001101001012122112212112211222111221112121111122121111221112221212122122122212122211111111111111111", "positions_angstrom": [[3.743, 9.258, 7.31], [5.32, 3.279, 11.082], [0.996, 9.025, 6.468], [3.88, 1.227, 10.687], [5.669, 6.847, 7.476], [3.729, 0.395, 7.523], [1.188, 6.043, 6.149], [9.689, 3.949, 5.917], [7.954, 9.488, 12.849], [10.261, 6.729, 12.58], [0.198, 3.334, 11.974], [8.733, 1.103, 9.351], [1.257, 7.822, 10.478], [1.366, 4.149, 11.102], [6.398, 7.084, 8.901], [6.728, 4.102, 15.029], [3.449, 9.625, 12.0], [6.623, 4.18, 11.45], [0.404, 4.727, 9.934], [8.856, 10.332, 10.368], [4.602, 3.03, 16.744], [2.654, 3.44, 10.316], [3.985, 4.706, 6.27], [9.325, 1.186, 12.544], [4.856, 10.051, 15.38], [5.349, 4.508, 5.344], [6.988, 3.467, 7.178], [8.982, 2.434, 10.215], [2.168, 7.567, 13.0], [10.188, 5.199, 8.583], [9.614, 4.097, 7.545], [0.057, 9.312, 12.265], [8.946, 6.193, 8.868], [3.477, 3.138, 6.509], [2.047, 5.088, 12.192], [4.702, 2.614, 8.59], [1.883, 1.866, 13.994], [7.924, 5.175, 15.116], [4.12, 2.705, 10.133], [4.295, 1.884, 7.206], [9.24, 2.627, 11.793], [2.595, 9.152, 6.16], [4.532, 5.652, 7.52], [8.241, 4.316, 5.212], [0.747, 9.041, 8.079], [3.576, 9.181, 14.661], [0.781, 7.849, 12.056], [7.893, 7.267, 11.009], [7.505, 6.699, 14.619], [8.18, 1.117, 6.174], [0.695, 7.567, 5.802], [9.844, 1.242, 8.183], [0.072, 10.287, 5.98], [0.232, 5.026, 5.331], [1.727, 10.376, 10.152], [2.716, 5.594, 5.745], [6.854, 4.629, 6.027], [5.634, 1.477, 6.393], [7.288, 1.22, 8.585], [7.855, 3.42, 12.236], [9.772, 1.103, 6.532], [9.148, 10.141, 12.0], [5.046, 8.304, 6.973], [3.22, 8.6, 8.703], [7.146, 4.855, 10.098], [7.604, 6.378, 9.736], [6.85, 6.189, 6.536], [1.733, 8.939, 9.378], [0.929, 5.877, 7.76], [10.278, 2.436, 5.733], [2.71, 0.36, 11.368], [7.044, 1.832, 7.088], [0.757, 6.217, 17.458], [3.017, 3.041, 20.775], [7.32, 8.008, 16.376], [1.768, 6.533, 22.362], [5.871, 4.787, 22.785], [9.34, 4.807, 14.379], [3.331, 9.962, 18.594], [0.621, 4.784, 22.788], [1.768, 3.035, 22.362], [4.267, 1.212, 19.161], [8.266, 3.034, 20.776], [6.939, 1.699, 18.507], [1.137, 5.806, 14.794], [9.68, 8.283, 21.257], [7.018, 3.036, 22.362], [4.877, 7.502, 13.016], [5.198, 2.918, 18.555], [0.624, 8.284, 22.782], [4.43, 8.287, 21.257], [5.545, 10.037, 20.972], [4.146, 4.927, 19.04], [5.053, 2.921, 14.9], [1.651, 0.216, 17.787], [0.623, 1.286, 22.784], [8.265, 6.538, 20.775], [9.485, 1.48, 19.179], [9.598, 4.744, 19.149], [4.414, 7.191, 15.202], [3.064, 4.789, 22.734], [9.203, 6.559, 18.364], [0.294, 6.532, 20.972], [9.402, 2.838, 16.786], [4.284, 7.981, 19.041], [7.385, 7.323, 18.338], [8.156, 0.012, 18.623], [9.654, 8.453, 19.111], [0.296, 3.036, 20.971], [3.014, 10.035, 20.774], [4.308, 10.047, 16.895], [9.681, 4.783, 21.258], [1.844, 8.38, 18.74], [3.037, 6.765, 16.616], [0.598, 1.592, 16.652], [5.352, 0.966, 14.837], [8.315, 1.289, 22.733], [1.767, 10.034, 22.359], [0.332, 9.022, 17.464], [1.386, 3.312, 17.207], [1.73, 0.567, 15.071], [9.681, 1.286, 21.258], [5.872, 1.285, 22.787], [7.016, 6.536, 22.36], [8.453, 3.169, 18.55], [3.065, 8.286, 22.732], [2.636, 6.591, 18.612], [3.065, 1.287, 22.727], [9.305, 7.848, 16.66], [8.312, 4.787, 22.73], [4.43, 4.787, 21.258], [6.72, 4.292, 18.626], [8.316, 8.286, 22.734], [8.265, 10.037, 20.776], [0.154, 4.431, 16.128], [5.544, 3.036, 20.973], [3.015, 6.536, 20.775], [5.873, 8.288, 22.784], [5.902, 8.822, 15.089], [0.292, 10.034, 20.972], [7.051, 9.722, 17.268], [4.433, 1.286, 21.256], [7.019, 10.036, 22.363], [5.544, 6.538, 20.97], [1.874, 1.233, 12.503], [2.294, 5.875, 13.47], [0.693, 2.709, 14.784], [3.256, 2.708, 14.138], [9.641, 0.077, 17.103], [3.523, 8.408, 12.798], [7.033, 7.693, 12.732], [1.291, 8.471, 15.776], [6.046, 5.304, 12.461], [3.844, 5.584, 14.113], [5.708, 6.644, 16.559], [4.776, 5.937, 12.904], [10.354, 5.806, 13.726], [8.604, 5.313, 16.675], [1.512, 6.887, 15.984], [2.102, 9.553, 15.048], [5.753, 6.223, 18.643]]}, "structure_after_r2SCAN": {"cell_angstrom": [10.5, 10.5, 28.0], "elements": "Si O Si O Si O Si Si O O O Si O Si O O O Si O O O O Si O Si O O O O Si O O O O O O Si Si Si Si Si O O O O O Si O O O O O O O O O Si O O O Si Si O O O Si O Si O O Si Si O O Hf Hf O O Hf O Hf O O O O Hf Hf O Hf O Hf O O Hf O O O O O Hf O Hf O O O O Hf O O O O Hf O O Hf O O Hf Hf O O Hf O Hf Hf O Hf O O O Hf O O O Hf O O O O O O Hf Hf O O Be O O O Be In O O O O Be Be O Be Be In", "tags": "01010000111111011111110110011001001011101000011110000010000101001101001012122112212112211222111221112121111122121111221112221212122122122212122211111111111111111", "positions_angstrom": [[3.743, 9.258, 7.31], [5.326, 3.26, 11.086], [0.996, 9.025, 6.468], [3.908, 1.22, 10.657], [5.669, 6.847, 7.476], [3.729, 0.395, 7.523], [1.188, 6.043, 6.149], [9.689, 3.949, 5.917], [7.985, 9.513, 12.854], [10.26, 6.757, 12.527], [0.21, 3.332, 11.962], [8.731, 1.106, 9.342], [1.268, 7.839, 10.459], [1.373, 4.145, 11.079], [6.398, 7.084, 8.901], [6.768, 4.135, 14.969], [3.446, 9.612, 11.9], [6.63, 4.167, 11.431], [0.402, 4.726, 9.932], [8.868, 10.342, 10.371], [4.634, 3.095, 16.573], [2.664, 3.433, 10.314], [3.985, 4.706, 6.27], [9.349, 1.204, 12.548], [4.884, 10.106, 15.234], [5.349, 4.508, 5.344], [6.988, 3.467, 7.178], [8.984, 2.434, 10.211], [2.181, 7.579, 12.953], [10.188, 5.199, 8.583], [9.614, 4.097, 7.545], [0.083, 9.341, 12.262], [8.946, 6.193, 8.868], [3.477, 3.138, 6.509], [2.038, 5.091, 12.171], [4.702, 2.614, 8.59], [1.896, 1.906, 13.893], [7.951, 5.215, 15.016], [4.129, 2.704, 10.122], [4.295, 1.884, 7.206], [9.248, 2.633, 11.781], [2.595, 9.152, 6.16], [4.532, 5.652, 7.52], [8.241, 4.316, 5.212], [0.747, 9.041, 8.079], [3.59, 9.239, 14.552], [0.784, 7.875, 12.022], [7.901, 7.258, 10.998], [7.547, 6.736, 14.514], [8.18, 1.117, 6.174], [0.695, 7.567, 5.802], [9.844, 1.242, 8.183], [0.072, 10.287, 5.98], [0.232, 5.026, 5.331], [1.716, 10.401, 10.097], [2.716, 5.594, 5.745], [6.854, 4.629, 6.027], [5.634, 1.477, 6.393], [7.288, 1.22, 8.585], [7.863, 3.42, 12.225], [9.772, 1.103, 6.532], [9.172, 10.164, 11.993], [5.046, 8.304, 6.973], [3.22, 8.6, 8.703], [7.137, 4.857, 10.087], [7.603, 6.374, 9.722], [6.85, 6.189, 6.536], [1.739, 8.947, 9.356], [0.929, 5.877, 7.76], [10.278, 2.436, 5.733], [2.716, 0.364, 11.294], [7.044, 1.832, 7.088], [0.769, 6.289, 17.361], [3.008, 3.12, 20.631], [7.356, 8.091, 16.212], [1.759, 6.612, 22.217], [5.862, 4.866, 22.641], [9.369, 4.827, 14.301], [3.355, 10.033, 18.443], [0.613, 4.862, 22.644], [1.76, 3.114, 22.217], [4.27, 1.287, 19.018], [8.257, 3.113, 20.631], [6.94, 1.776, 18.354], [1.156, 5.852, 14.72], [9.671, 8.362, 21.113], [7.009, 3.114, 22.218], [4.867, 7.502, 12.897], [5.196, 2.985, 18.388], [0.615, 8.362, 22.638], [4.422, 8.366, 21.113], [5.536, 10.116, 20.828], [4.142, 5.007, 18.899], [5.077, 2.991, 14.72], [1.683, 0.279, 17.651], [0.614, 1.364, 22.64], [8.256, 6.617, 20.631], [9.479, 1.558, 19.035], [9.59, 4.813, 19.019], [4.407, 7.25, 15.085], [3.056, 4.867, 22.589], [9.198, 6.636, 18.236], [0.285, 6.61, 20.828], [9.421, 2.908, 16.664], [4.304, 8.062, 18.918], [7.392, 7.418, 18.188], [8.168, 0.084, 18.46], [9.66, 8.538, 18.976], [0.287, 3.114, 20.827], [3.006, 10.113, 20.63], [4.358, 10.083, 16.761], [9.672, 4.862, 21.114], [1.869, 8.453, 18.6], [3.046, 6.834, 16.504], [0.612, 1.652, 16.541], [5.359, 1.032, 14.698], [8.306, 1.368, 22.589], [1.758, 10.112, 22.214], [0.352, 9.088, 17.334], [1.391, 3.367, 17.139], [1.746, 0.612, 14.971], [9.672, 1.365, 21.113], [5.864, 1.364, 22.643], [7.008, 6.615, 22.216], [8.441, 3.251, 18.402], [3.056, 8.364, 22.588], [2.627, 6.651, 18.48], [3.056, 1.366, 22.582], [9.332, 7.907, 16.533], [8.303, 4.865, 22.586], [4.422, 4.865, 21.114], [6.71, 4.375, 18.494], [8.307, 8.365, 22.589], [8.256, 10.116, 20.632], [0.189, 4.486, 16.048], [5.536, 3.115, 20.829], [3.007, 6.615, 20.631], [5.865, 8.367, 22.64], [5.924, 8.876, 14.912], [0.283, 10.113, 20.827], [7.104, 9.827, 17.062], [4.424, 1.364, 21.112], [7.01, 10.114, 22.218], [5.535, 6.616, 20.826], [1.885, 1.241, 12.424], [2.303, 5.911, 13.41], [0.731, 2.77, 14.703], [3.266, 2.751, 14.018], [9.671, 0.148, 16.973], [3.521, 8.391, 12.672], [7.006, 7.764, 12.668], [1.311, 8.522, 15.657], [6.042, 5.264, 12.465], [3.851, 5.604, 14.057], [5.73, 6.742, 16.42], [4.775, 5.935, 12.835], [10.384, 5.808, 13.64], [8.614, 5.376, 16.583], [1.524, 6.948, 15.875], [2.114, 9.602, 14.919], [5.754, 6.305, 18.483]]}, "run_times": ["melt and quench of 2 cells with the learned potential PET-MAD, 64 runs (161 atoms): 4,097 to 6,039 s each on 4 vCPUs (AMD EPYC).", "r²SCAN relaxation, 128 runs (161 atoms): 120 to 942 s each on 16 vCPUs (AMD EPYC, Intel Xeon).", "HSE06 single point, 4 runs (161 atoms): 430 to 622 s each on 16 vCPUs (AMD EPYC)."]}